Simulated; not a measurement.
{"formula": "RbF", "space_group": "Fm-3m", "property": "the gap in a hybrid made for molecules, with unscreened exchange at long range", "method": {"name": "a long-range corrected hybrid, starting from the crystal as relaxed in r²SCAN", "program": "dft", "settings": {"hybrid": "LC-wPBE"}, "run_in": "LC-ωPBE", "as_run": ["The DFT code calculated the crystal as relaxed in r²SCAN, with no atom moved, in LC-ωPBE, which has no exact exchange at short range and 100% at long range, on PBE."], "in_general": "CAM-B3LYP (Yanai et al., 2004) and LC-ωPBE (Vydrov and Scuseria, 2006) lack a crystal's screening. Spin–orbit coupling and zero-point motion are left out. Allowing for those, in our tests CAM-B3LYP's gaps were 1 to 3 eV too wide in semiconductors and main-group oxides, and LC-ωPBE's 4 to 5, reaching 5 and 7 with partly filled d shells. CAM-B3LYP was within about 1 eV in alkali halides and alkaline-earth fluorides. The DFT code gives the levels and the moments. Our own scripts find the band edges, taking levels between the k-mesh's points from a like hybrid of shorter range."}, "notes": ["The DFT code calculated the crystal as relaxed in r²SCAN, with no atom moved, in LC-ωPBE, which has no exact exchange at short range and 100% at long range, on PBE."], "structure": {"cell": {"a": 5.636}, "sites": [["Rb", "4a", 0, 0, 0], ["F", "4b", 0.5, 0.5, 0.5]], "relaxed_in": "r²SCAN", "starting_structure": "a measured one from the Crystallography Open Database"}, "values": {"band_gap_by_LC-ωPBE_in_eV": 13.25}, "notes_on_the_results": {"notes": ["Band gap (LC-ωPBE): 13.25 eV, indirect, from X to Γ. The least direct gap is 13.42 eV, at Γ. r²SCAN's own gap is 6.37 eV, and its least direct gap is 6.47 eV."]}, "run_times": {"this_calculation": ["LC-ωPBE single point (2 atoms, 5×5×5 k-mesh): 3 s on 16 vCPUs (Intel Xeon).", "The DFT code, double-range-separated hybrid single point with band energies, 2 runs (2 atoms, 5×5×5 k-mesh): 3 s (bands at 3 k-points) and 3 s (bands at 1 k-point) on 16 vCPUs.", "Together these used 2.4 vCPU-minutes."]}}